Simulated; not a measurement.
{"formula": "NaLi2AsBr6", "space_group": "R3", "property": "band gap", "method": {"name": "HSE06, without phonons or spin–orbit coupling, but for the values that name the coupling", "program": "dft", "known_error": "In our tests on 150 semiconductors to which it gave 1 to 4 eV, HSE06 missed the measured gap by 0.3 eV on average, and was up to about 1 eV too narrow in ionic ones."}, "notes": ["HSE06's band edges were sought on its k-mesh, at points where the ground state's bands lie at or near their edges, and where its own levels pointed to a narrower gap. So a place that symmetry doesn't fix is usually taken from those bands, and is only rough.", "The change that spin–orbit coupling makes to the gap is from HSE06 made self-consistent with it.", "In our tests on 16 gaps under 4 eV, HSE06 with the coupling was 0.2 eV narrower than measured on average, and it can be 1 eV narrower in an ionic crystal.", "Coordinates of k are in the reciprocal axes of the conventional cell."], "structure": {"cell": {"a": 6.84, "c": 18.891}, "sites": [["Na", "3a", 0, 0, 0], ["Li", "3a", 0, 0, 0.1847], ["Li", "3a", 0, 0, 0.7046], ["As", "3a", 0, 0, 0.5142], ["Br", "9b", 0.0043, 0.342, 0.7694], ["Br", "9b", 0.0461, 0.6982, 0.2643]], "relaxed_in": "r²SCAN+rVV10", "starting_structure": "a calculated one from the Alexandria database"}, "values": {"band_gap_eV": 3.9, "gap_type": "indirect, but nearly direct", "valence_top_at": "near k = (0.3, −0.24, 0.28)", "conduction_bottom_at": "near k = (0.42, −0.14, 0.3)", "least_direct_gap_eV": 3.91, "least_direct_gap_at": "near k = (0.32, −0.16, 0.21)", "band_gap_with_spin_orbit_eV": 3.74, "gap_type_with_spin_orbit": "direct", "valence_top_with_spin_orbit_at": "near k = (0.32, −0.16, 0.21)", "conduction_bottom_with_spin_orbit_at": "near k = (0.32, −0.16, 0.21)", "least_direct_gap_with_spin_orbit_eV": 3.74}, "ground_state": {"method": "r²SCAN+rVV10", "program": "dft", "energy_above_hull_meV_per_atom": 43, "band_gap_eV": 3.32, "magnetic_order": "none"}, "notes_on_the_results": {"notes": ["At their nearest, the two edges' k-points lie 0.20 Å⁻¹ apart."]}, "run_times": {"this_property": ["HSE06 single point with band energies (10 atoms, 25 k-points, bands at 7 k-points): 20 s on 16 vCPUs (Intel Xeon).", "r²SCAN+SOC single point with band energies (10 atoms, 3×3×3 k-mesh, with a search for the band edges over many further k-points): 6 s on 16 vCPUs (Intel Xeon).", "HSE06+SOC single point with band energies (10 atoms, 25 k-points, bands at 4 k-points): 95 s on 16 vCPUs (AMD EPYC).", "r²SCAN single point, 2 runs (10 atoms): 5 s (50 k-points) and 14 s (196 k-points) on 4 vCPUs (Intel Xeon).", "r²SCAN single point with band energies, 4 runs (10 atoms, 50 k-points): from 10 s (bands at 30 k-points) to 21 s (bands at 38 k-points) on 4 vCPUs (Intel Xeon), summing to 53 s.", "Together these used 37 vCPU-minutes."]}}